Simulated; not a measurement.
{"formula": "Er5NiPb3", "space_group": "P6_3/mcm", "property": "electric field gradients and quadrupole couplings", "method": {"name": "r²SCAN", "program": "our DFT code", "known_error": "In our tests on 74 crystals, 83 quadrupole couplings of various elements lay typically 10% from the measured ones, and within 25% four times in five, though small ones can be far off."}, "notes": ["The gradients are for atoms at rest. Vzz is the tensor's principal value of largest size. A coupling is the size of eQVzz/h, for the isotope's tabulated quadrupole moment Q (Stone, IAEA, INDC(NDS)-0833, 2021). A site's number counts its element's sites in the structure's order.", "Spin–orbit coupling is left out, which can move the gradients at and beside Pb. In our tests it moved some heavy elements' by next to nothing, and Bi's in Bi₂Se₃ by over half.", "The gradient at Ni is less sure than the known error says. In our repeats of gradients over 0.3 × 10²¹ V/m² that passed our other checks, our DFT code's and VASP's sizes differed by over a quarter at 17 of 48 sites of Ni and 12 of 44 of Ir, against 4% of all others.", "We haven't compared a gradient at Pb with measurement, so the known error doesn't cover it.", "In our tests on five metals of lanthanides with 4f in the core, each relaxed in both codes, our DFT code's and VASP's gradients at atoms other than the lanthanide and Pt differed by up to a quarter, and small ones and their asymmetries by more.", "Any hyperfine field from the 4f moments of Er is left out.", "The remaining notes are on the crystal's structure and ground state.", "Er is calculated as trivalent, with its 4f electrons held in the core, so their moment and levels are left out. Its PAW file is pslibrary's, regenerated with an added f projector that was set by agreement with VASP.", "The ground state's values with spin–orbit coupling are our DFT code's without it, plus the changes that VASP finds in r²SCAN, since our DFT code can't add it with our PAW files that hold 4f electrons in the core."], "caution": "Some of these results are doubtful; see the notes after them.", "values": {"sites": {"Er1": {"Vzz_1e21_V_per_m2": null}, "Er2": {"Vzz_1e21_V_per_m2": null}, "Ni": {"Vzz_1e21_V_per_m2": -2.28, "asymmetry": 0.0, "Vzz_axis": "along c", "isotope": "61Ni", "quadrupole_coupling_size_MHz": 8.93, "highest_NQR_line_MHz": 4.46}, "Pb": {"Vzz_1e21_V_per_m2": 29.3, "asymmetry": 0.3}}}, "structure": {"cell": {"a": 9.007, "c": 6.637}, "sites": [["Er", "4d", "1/3", "2/3", 0], ["Er", "6g", 0.236, 0, 0.25], ["Ni", "2b", 0, 0, 0], ["Pb", "6g", 0.5997, 0, 0.25]], "relaxed_in": "r²SCAN", "starting_structure": "a calculated one from the Materials Project"}, "ground_state": {"method": "r²SCAN", "program": "our DFT code", "energy_above_hull_meV_per_atom": 11, "magnetic_order_without_4f_moments": "none"}, "notes_on_the_results": {"notes": ["In 10²¹ V/m², Vzz comes out as −1.63 (asymmetry 0.00) at Er1 and +7.17 (asymmetry 0.95) at Er2. That isn't given as a value, since the 4f electrons are frozen as a round shell, which leaves out their own gradient.", "By Löwdin's projections, Ni's d orbitals hold 8.91 electrons, and dxy + dx²−y² − (dxz + dyz)/2 − dz² is +0.05, with z along the axis of Vzz. These counts move charge from anions to cations, so they compare only between sites with like neighbours, and to about 0.03 electron. A positive imbalance makes Vzz more positive, but uneven p orbitals, which aren't counted, often outweigh it.", "At Pb, a coarser mesh of k-points may change the gradient by up to a quarter, or by 0.04 × 10²¹ V/m² where it is small.", "Where the asymmetry is near 1, Vzz's sign and axis say little."]}, "run_times": {"this_property": ["Our DFT code, r²SCAN single point with electric field gradients, 2 runs (18 atoms): 25 s (288 k-points) and 27 s (490 k-points) on 16 vCPUs (AMD EPYC).", "Our DFT code, r²SCAN single point (18 atoms, 288 k-points): 36 s on 16 vCPUs (AMD EPYC).", "Together these used 23 vCPU-minutes."]}}